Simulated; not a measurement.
{"formula": "MgNi4Ga3", "space_group": "R-3m", "property": "relaxed structure and formation energy", "method": {"name": "r²SCAN", "program": "dft", "known_error": "On alloys and other crystals with few anions or none in our tests, it missed measured formation enthalpies by 0.05 eV per atom and volumes by 1.5% on average. Its competing phases and elements may have used any of our builds. Put on one zero, their energies agreed within 0.13 meV per atom in nine of ten, but about one magnetic run in fifty ended in another state."}, "notes": ["A learned potential took the relaxation's first steps, and DFT finished it. No distortion of lower symmetry was looked for, except any that an order of spins or orbitals brings, so the crystal may be unstable against one.", "The hull is built from a list of measured and predicted phases of these elements, in the same method. Most of those were relaxed by a learned potential and then loosely by DFT, which in a few left the potential's cell as it was.", "In our tests the cohesive energies of 22 transition metals missed by 0.4 eV per atom on average, and a compound carries its elements' errors in proportion.", "The states at the Fermi level are averaged over about 0.1 eV.", "A label such as Ni1 counts that element's sites, in the structure's order.", "The formation energy is relative to hcp Mg, ferromagnetic fcc Ni and α-Ga.", "Our list of phases has no other structure of this formula, so none was compared."], "structure": {"cell": {"a": 4.107, "c": 20.145}, "sites": [["Mg", "3a", 0, 0, 0], ["Ni", "6c", 0, 0, 0.1293], ["Ni", "6c", 0, 0, 0.3817], ["Ga", "3b", 0, 0, 0.5], ["Ga", "6c", 0, 0, 0.2541]], "relaxed_in": "r²SCAN", "before_relaxation": {"source": "a calculated one from the Alexandria database", "space_group": "R-3m", "cell": {"a": 4.162, "c": 20.366}, "sites": [["Mg", "3a", 0, 0, 0], ["Ni", "6c", 0, 0, 0.1297], ["Ni", "6c", 0, 0, 0.3813], ["Ga", "3b", 0, 0, 0.5], ["Ga", "6c", 0, 0, 0.2546]]}}, "values": {"formation_energy_eV_per_atom": -0.352, "energy_above_hull_meV_per_atom": 24, "cohesive_energy_eV_per_atom": 3.96, "band_gap_eV": 0.0, "states_at_fermi_level_per_eV_per_atom": 0.41, "unenhanced_sommerfeld_coefficient_mJ_per_K2_per_mol_of_atoms": 0.96, "density_g_per_cm3": 7.93, "volume_Å3_per_atom": 12.26, "magnetic_order": "none", "dimensions_of_bonding": 3, "is_polar": false, "nearest_neighbours_Å": {"Ni–Ga": 2.38, "Mg–Ni": 2.56}, "neighbours": {"Mg": "8 Ni (6 at 2.56 and 2 at 2.60 Å) and 6 Ga at 2.86 Å", "Ni1": "7 Ga (3 at 2.49, 1 at 2.51 and 3 at 2.58 Å), 1 Mg at 2.60 Å and 6 Ni (3 at 2.81 and 3 at 2.88 Å)", "Ni2": "5 Ga (1 at 2.38, 3 at 2.45 and 1 at 2.57 Å), 3 Mg at 2.56 Å and 3 Ni at 2.88 Å", "Ga1": "8 Ni (2 at 2.38 and 6 at 2.49 Å) [cube]", "Ga2": "8 Ni at 2.45 to 2.58 Å and 3 Mg at 2.86 Å"}, "shortest_distances_of_other_pairs_Å": {"Ga–Ga": 2.95}, "lowest_mixture_of_other_formulas": [{"formula": "Ni13Ga9", "space_group": "C2/m", "share_of_atoms": 0.625, "formation_energy_eV_per_atom": -0.376, "structure_is_from": "the Materials Project"}, {"formula": "MgNiGa", "space_group": "Cmcm", "share_of_atoms": 0.307, "formation_energy_eV_per_atom": -0.383, "structure_is_from": "our own calculations"}, {"formula": "Mg4Ni5Ga3", "space_group": "Amm2", "share_of_atoms": 0.068, "formation_energy_eV_per_atom": -0.355, "structure_is_from": "our own calculations"}], "energy_above_that_mixture_meV_per_atom": 24}, "notes_on_the_results": {"notes": ["The relaxed crystal is itself among the listed phases, one from Alexandria.", "No lower state came from starting with parallel or opposed spins."]}, "run_times": {"relaxation_and_ground_state": ["The learned potential PET-OMat, first guess at the structure, which DFT may not use (8 atoms): 11 s on 4 vCPUs (AMD EPYC).", "r²SCAN single point, 11 runs: from 6 s (8 atoms, 392 k-points, light settings) to 20 s (8 atoms, 392 k-points, spin-polarised, light settings) on 4 vCPUs (AMD EPYC), summing to 2.5 min.", "r²SCAN relaxation (8 atoms, 392 k-points, 6 steps): 14 s on 4 vCPUs (AMD EPYC).", "r²SCAN single point with band energies (8 atoms, 500 k-points, bands at 213 k-points): 21 s on 4 vCPUs (AMD EPYC).", "Together these used 13 vCPU-minutes."]}}